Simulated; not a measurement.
{"material": "amorphous Sc₀.₈Si₀.₂O₁.₆ on monolayer WS₂", "family": "amorphous insulators on monolayer channels", "design": {"channel": "WS2", "host": "Sc", "guest": "Si", "share": 0.2, "nitrogen": 0}, "what": "one periodic stack of amorphous Sc₀.₈Si₀.₂O₁.₆ and monolayer WS₂, with two interfaces", "formula": "Sc36W12H8O76S24Si9", "method": "A stack is periodic, with one perfect trigonal prismatic sheet of 12 formula units between the two faces of a film of the insulator. The film was melted and quenched alone by the learned potential PET-MAD, with every mass set to 25 u, and four hydrogens on each face, which extra anions balance (two H₂O in an oxide). Restraints kept it within 21 Å, the anions apart, and each hydrogen on an anion near its face. That potential, with D3's dispersion, laid the sheet on the film and set the stack's height. Then r²SCAN+rVV10 relaxed its atoms for up to about eight steps at Γ, and r²SCAN at one other k-point lined up the sheet and the film's middle by the potentials at their atoms. The insulator's edges are medians over 6 cells of the glass alone, which PET-MAD quenched and r²SCAN relaxed. They are from PBE0 with 1/ε∞ of exact exchange, in one snapshot of PET-MAD's zero-point and 300 K vibrations. The sheet is cut from the 2H crystal, as r²SCAN+rVV10 relaxes that. Its edges are the free sheet's in HSE06, each moved as spin–orbit coupling moves r²SCAN's. The code is our DFT code, but for the crystal, the spin–orbit shifts and the glass's ε∞, which are VASP's.", "check_against_measurements": {"summary": "This method failed its check, against 20 barriers for holes by photoemission on MoS₂ and WS₂ of one or more layers. A change of insulator was 1.31 eV off (root mean square), where 0.5 was allowed and predicting no change gives 1.28. The values were 1.0 eV off, and the worst, one each of TiO₂ and ZnO, 2.5 eV. Three changes of channel on silica were 0.95 eV off, against 0.57. Six conduction edges by internal photoemission were from 0.4 eV too low to 1.4 eV too high. These figures are from before hydrogen was tethered to the anions in the melt. The channel's gap, which the barrier for electrons subtracts, is unchecked, as are the density, the permittivity and the bonds.", "properties": {}}, "caveats": ["The barriers rest on the dipoles of the film's faces, which the potential and the assumed amount of hydrogen set, and the standard errors leave that out. The potential feels no long-range field, and nothing keeps a film unpolarised. So a stack's barriers are for the film's middle, between faces whose own can differ by 2 eV. An insulator that is grown on a sheet may meet it quite differently, and its screening of the sheet's gap isn't included.", "A stack has a gap if r²SCAN gives it over 0.3 eV at its one k-point. The others are averaged in, and the mean is unsound if they are the majority.", "By our own rule, a cell is partly crystallised if its cations' strongest Bragg peak is over half a perfect crystal's. Glassy ones have 0.15 to 0.4 of it, and some lie between.", "The hybrid's gaps of these glasses can miss those of real films by about 2 eV either way. Silica's is 9.9 eV against a measured 8.9 (Afanas'ev and Stesmans, 2000).", "The quick quench leaves defects in some films, such as molecules of water, or silicon with under four anions."], "this_stack": {"electron_barrier_ev": 2.041, "hole_barrier_ev": 2.354, "r2scan_gap_at_one_k_point_ev": 2.462}, "mean_of_all_stacks": {"electron_barrier_ev": 2.26, "hole_barrier_ev": 2.135, "percent_with_a_gap": 100.0}, "partly_crystallised": false, "strongest_bragg_peak_of_the_cations": 0.317, "closest_pair_across_without_hydrogen": {"atoms": "S–O", "angstrom": 2.84}, "hydrogens_on_no_anion": 0, "oxygens_with_two_or_more_hydrogens": 0, "silicons_with_under_four_anions": 0, "quench_ps": 14.1, "structure_from_learned_potential": {"lattice_angstrom": [[10.97, 0.0, 0.0], [-5.485, 9.5, 0.0], [0.0, 0.0, 23.673]], "sites_fractional": [["W", 0.1707, 0.6695, 0.0595], ["S", 0.8367, 0.3364, 0.9941], ["S", 0.8371, 0.3365, 0.1262], ["W", 0.3376, 0.0024, 0.0596], ["S", 0.0031, 0.6694, 0.9936], ["S", 0.0037, 0.6693, 0.1252], ["W", 0.1696, 0.1699, 0.0605], ["S", 0.8354, 0.8357, 0.9948], ["S", 0.8376, 0.8368, 0.1263], ["W", 0.3362, 0.5023, 0.0605], ["S", 0.0035, 0.1693, 0.9941], ["S", 0.0029, 0.1695, 0.1263], ["W", 0.5035, 0.8357, 0.0591], ["S", 0.1703, 0.5024, 0.9939], ["S", 0.1695, 0.5039, 0.1261], ["W", 0.5017, 0.3347, 0.0614], ["S", 0.1698, 0.0027, 0.9942], ["S", 0.1703, 0.0022, 0.1253], ["W", 0.6691, 0.6701, 0.061], ["S", 0.3367, 0.3359, 0.995], ["S", 0.3355, 0.3359, 0.127], ["W", 0.8365, 0.003, 0.0602], ["S", 0.5028, 0.6678, 0.994], ["S", 0.5022, 0.6704, 0.1263], ["W", 0.6701, 0.1696, 0.0601], ["S", 0.3364, 0.8362, 0.993], ["S", 0.338, 0.8358, 0.1247], ["W", 0.837, 0.5022, 0.0603], ["S", 0.5039, 0.1709, 0.9944], ["S", 0.5026, 0.1675, 0.1265], ["W", 0.0027, 0.8355, 0.0599], ["S", 0.6683, 0.5021, 0.9966], ["S", 0.6709, 0.5034, 0.1267], ["W", 0.0034, 0.336, 0.0601], ["S", 0.6705, 0.0036, 0.9937], ["S", 0.6689, 0.0021, 0.1257], ["O", 0.6045, 0.1986, 0.3235], ["Sc", 0.2577, 0.281, 0.333], ["O", 0.8184, 0.4228, 0.5288], ["Si", 0.5488, 0.8376, 0.3918], ["Si", 0.1868, 0.7832, 0.2911], ["Sc", 0.1459, 0.8384, 0.8546], ["Sc", 0.4195, 0.982, 0.8092], ["Sc", 0.8041, 0.679, 0.8241], ["O", 0.886, 0.931, 0.5151], ["Sc", 0.0841, 0.1248, 0.6356], ["O", 0.1218, 0.2041, 0.3964], ["O", 0.1684, 0.7277, 0.4233], ["Sc", 0.5105, 0.5831, 0.7574], ["O", 0.7762, 0.26, 0.6326], ["O", 0.6038, 0.6378, 0.6746], ["O", 0.6639, 0.8447, 0.4396], ["Sc", 0.1046, 0.9659, 0.5018], ["O", 0.3465, 0.016, 0.6852], ["O", 0.9591, 0.8389, 0.8734], ["O", 0.2735, 0.9409, 0.3196], ["O", 0.2172, 0.803, 0.6232], ["O", 0.3348, 0.4595, 0.4998], ["Sc", 0.2688, 0.6199, 0.8006], ["O", 0.5373, 0.192, 0.7743], ["O", 0.7696, 0.5559, 0.6033], ["Si", 0.8332, 0.0465, 0.5183], ["O", 0.8491, 0.9243, 0.6556], ["O", 0.0534, 0.9265, 0.4238], ["Sc", 0.522, 0.0433, 0.4916], ["O", 0.2892, 0.9271, 0.5055], ["O", 0.5178, 0.8181, 0.6303], ["Sc", 0.7519, 0.5575, 0.5046], ["O", 0.6391, 0.7062, 0.5631], ["Sc", 0.1442, 0.8664, 0.7048], ["O", 0.2194, 0.9341, 0.7839], ["Sc", 0.6604, 0.0359, 0.6153], ["O", 0.5372, 0.3791, 0.5377], ["O", 0.1215, 0.4379, 0.4191], ["O", 0.9841, 0.6505, 0.8123], ["O", 0.7218, 0.4916, 0.8727], ["O", 0.5009, 0.9523, 0.4094], ["O", 0.2523, 0.1852, 0.5014], ["Sc", 0.3103, 0.0093, 0.6013], ["O", 0.0248, 0.249, 0.6845], ["O", 0.5557, 0.2129, 0.4471], ["O", 0.2938, 0.7787, 0.844], ["Sc", 0.5641, 0.3535, 0.8228], ["O", 0.8167, 0.7601, 0.3724], ["Si", 0.3011, 0.3373, 0.823], ["Sc", 0.9858, 0.7344, 0.3897], ["O", 0.9097, 0.1374, 0.4626], ["O", 0.3515, 0.5051, 0.828], ["O", 0.9437, 0.7347, 0.5294], ["Si", 0.9038, 0.9256, 0.7193], ["O", 0.8046, 0.2074, 0.781], ["Sc", 0.7006, 0.3644, 0.3838], ["O", 0.1356, 0.2383, 0.8192], ["O", 0.2628, 0.6926, 0.3011], ["O", 0.3847, 0.3478, 0.7617], ["O", 0.1164, 0.638, 0.5221], ["O", 0.1841, 0.8109, 0.2226], ["O", 0.1545, 0.2964, 0.5847], ["O", 0.3883, 0.2949, 0.8661], ["O", 0.8768, 0.1099, 0.5827], ["Sc", 0.9799, 0.3174, 0.6097], ["Si", 0.0071, 0.5624, 0.7625], ["Sc", 0.2578, 0.5508, 0.3506], ["O", 0.6057, 0.82, 0.332], ["O", 0.0634, 0.4598, 0.7874], ["Si", 0.2409, 0.7629, 0.4841], ["O", 0.8455, 0.0072, 0.7614], ["Sc", 0.6631, 0.3363, 0.5886], ["Sc", 0.1309, 0.2879, 0.4733], ["O", 0.9611, 0.7401, 0.6558], ["Sc", 0.9687, 0.463, 0.461], ["O", 0.1498, 0.6793, 0.7286], ["O", 0.3811, 0.5574, 0.609], ["O", 0.6541, 0.0491, 0.7026], ["Sc", 0.7633, 0.5832, 0.6883], ["O", 0.8615, 0.0516, 0.3417], ["O", 0.6598, 0.5192, 0.7701], ["Sc", 0.4356, 0.3146, 0.4576], ["O", 0.3456, 0.0229, 0.8813], ["Sc", 0.0044, 0.6383, 0.5924], ["O", 0.6677, 0.0036, 0.5248], ["Sc", 0.9782, 0.2588, 0.365], ["Sc", 0.7151, 0.2669, 0.7139], ["Sc", 0.4244, 0.0713, 0.3658], ["O", 0.5879, 0.9462, 0.8071], ["Sc", 0.0065, 0.2524, 0.7659], ["Sc", 0.5101, 0.6601, 0.4826], ["Sc", 0.8793, 0.9426, 0.4085], ["O", 0.4256, 0.6751, 0.407], ["O", 0.3823, 0.6551, 0.7315], ["O", 0.1282, 0.358, 0.3095], ["Si", 0.7123, 0.0387, 0.7646], ["O", 0.8612, 0.7749, 0.7462], ["O", 0.8471, 0.5499, 0.4318], ["O", 0.0257, 0.7015, 0.3139], ["O", 0.8523, 0.3301, 0.3946], ["O", 0.3696, 0.737, 0.5068], ["O", 0.6837, 0.4974, 0.3246], ["O", 0.3123, 0.2061, 0.6332], ["O", 0.6374, 0.7204, 0.8195], ["O", 0.871, 0.4778, 0.7223], ["O", 0.3875, 0.2317, 0.3779], ["O", 0.0751, 0.0202, 0.7129], ["O", 0.3995, 0.4791, 0.3375], ["O", 0.5224, 0.1015, 0.5773], ["Sc", 0.2227, 0.5343, 0.548], ["Sc", 0.6085, 0.628, 0.3592], ["Sc", 0.2901, 0.6862, 0.6623], ["O", 0.1127, 0.5292, 0.6227], ["O", 0.1, 0.9748, 0.5894], ["Sc", 0.3541, 0.3544, 0.5742], ["Si", 0.544, 0.6856, 0.6201], ["O", 0.5995, 0.3409, 0.6738], ["O", 0.5863, 0.5362, 0.4435], ["O", 0.0344, 0.376, 0.5229], ["Sc", 0.4077, 0.2135, 0.707], ["Sc", 0.8671, 0.8083, 0.59], ["H", 0.7737, 0.5604, 0.3071], ["H", 0.6006, 0.2288, 0.2858], ["H", 0.772, 0.9831, 0.3239], ["H", 0.1557, 0.8787, 0.2143], ["H", 0.6246, 0.8002, 0.8281], ["H", 0.9458, 0.9005, 0.8984], ["H", 0.3447, 0.1114, 0.8829], ["H", 0.7209, 0.4898, 0.9136]]}, "structure_after_r2scan": {"lattice_angstrom": [[10.97, 0.0, 0.0], [-5.485, 9.5, 0.0], [0.0, 0.0, 23.673]], "sites_fractional": [["W", 0.1521, 0.7044, 0.0546], ["S", 0.8183, 0.3706, 0.9882], ["S", 0.8179, 0.3715, 0.1203], ["W", 0.3184, 0.0375, 0.0536], ["S", 0.9856, 0.7041, 0.9877], ["S", 0.9832, 0.7043, 0.1194], ["W", 0.1511, 0.2046, 0.0541], ["S", 0.817, 0.8714, 0.9877], ["S", 0.8186, 0.872, 0.1202], ["W", 0.3177, 0.5381, 0.0546], ["S", 0.9851, 0.2051, 0.9877], ["S", 0.9846, 0.2046, 0.1205], ["W", 0.4849, 0.8712, 0.0536], ["S", 0.152, 0.5382, 0.9879], ["S", 0.1514, 0.5382, 0.1211], ["W", 0.484, 0.3714, 0.0545], ["S", 0.1517, 0.0385, 0.9874], ["S", 0.1514, 0.0372, 0.12], ["W", 0.6508, 0.705, 0.0544], ["S", 0.3176, 0.3719, 0.9882], ["S", 0.3172, 0.3708, 0.1208], ["W", 0.8181, 0.0385, 0.054], ["S", 0.4841, 0.7038, 0.9877], ["S", 0.4845, 0.7054, 0.1207], ["W", 0.651, 0.2043, 0.0542], ["S", 0.3171, 0.8696, 0.9879], ["S", 0.3201, 0.8722, 0.1199], ["W", 0.8167, 0.5375, 0.0539], ["S", 0.4854, 0.2058, 0.988], ["S", 0.4841, 0.2039, 0.1205], ["W", 0.9844, 0.8715, 0.0535], ["S", 0.6491, 0.5384, 0.9884], ["S", 0.651, 0.5382, 0.1207], ["W", 0.9855, 0.3717, 0.0543], ["S", 0.6513, 0.0383, 0.9874], ["S", 0.6511, 0.0377, 0.1203], ["O", 0.6074, 0.1803, 0.3258], ["Sc", 0.2662, 0.2702, 0.3344], ["O", 0.8287, 0.4159, 0.5334], ["Si", 0.5531, 0.8266, 0.3937], ["Si", 0.1896, 0.7681, 0.2921], ["Sc", 0.1503, 0.8366, 0.8538], ["Sc", 0.4242, 0.9748, 0.8099], ["Sc", 0.8082, 0.6713, 0.8255], ["O", 0.8918, 0.9223, 0.5161], ["Sc", 0.0918, 0.1187, 0.6375], ["O", 0.1342, 0.1985, 0.3988], ["O", 0.1818, 0.7314, 0.424], ["Sc", 0.5122, 0.5739, 0.7591], ["O", 0.7821, 0.2497, 0.6349], ["O", 0.6065, 0.6282, 0.6768], ["O", 0.6679, 0.8353, 0.442], ["Sc", 0.1122, 0.9581, 0.5042], ["O", 0.3534, 0.0082, 0.6864], ["O", 0.9646, 0.8438, 0.8687], ["O", 0.2782, 0.93, 0.3167], ["O", 0.2206, 0.7949, 0.6247], ["O", 0.3411, 0.452, 0.5023], ["Sc", 0.2729, 0.6131, 0.8039], ["O", 0.5418, 0.1851, 0.776], ["O", 0.7726, 0.547, 0.605], ["Si", 0.8428, 0.0405, 0.5204], ["O", 0.8464, 0.911, 0.6575], ["O", 0.059, 0.9175, 0.4265], ["Sc", 0.5288, 0.0346, 0.4937], ["O", 0.2945, 0.9195, 0.5087], ["O", 0.5239, 0.8115, 0.6327], ["Sc", 0.7562, 0.5462, 0.5066], ["O", 0.6433, 0.6983, 0.5653], ["Sc", 0.148, 0.8579, 0.7046], ["O", 0.2262, 0.9286, 0.783], ["Sc", 0.6693, 0.0277, 0.6176], ["O", 0.544, 0.3694, 0.5393], ["O", 0.1265, 0.4294, 0.4213], ["O", 0.9898, 0.6439, 0.8147], ["O", 0.7344, 0.4827, 0.8738], ["O", 0.5053, 0.9415, 0.4112], ["O", 0.2595, 0.1785, 0.5045], ["Sc", 0.318, 0.0028, 0.6029], ["O", 0.0274, 0.239, 0.6874], ["O", 0.5638, 0.2051, 0.45], ["O", 0.2969, 0.7749, 0.8456], ["Sc", 0.5708, 0.3452, 0.8259], ["O", 0.8216, 0.7474, 0.3769], ["Si", 0.3046, 0.3285, 0.8249], ["Sc", 0.9915, 0.723, 0.3932], ["O", 0.9198, 0.1312, 0.4646], ["O", 0.3541, 0.496, 0.8299], ["O", 0.9483, 0.7256, 0.5308], ["Si", 0.9049, 0.9142, 0.7206], ["O", 0.8088, 0.1977, 0.7836], ["Sc", 0.704, 0.3479, 0.3851], ["O", 0.1389, 0.227, 0.8224], ["O", 0.2725, 0.6848, 0.3043], ["O", 0.3857, 0.3384, 0.7631], ["O", 0.1202, 0.6276, 0.5216], ["O", 0.1705, 0.7792, 0.2233], ["O", 0.1646, 0.2931, 0.5892], ["O", 0.3939, 0.2885, 0.8678], ["O", 0.8886, 0.1023, 0.5849], ["Sc", 0.987, 0.3106, 0.6124], ["Si", 0.012, 0.5552, 0.7646], ["Sc", 0.2641, 0.5393, 0.3532], ["O", 0.6112, 0.8077, 0.3345], ["O", 0.0681, 0.4522, 0.7894], ["Si", 0.2474, 0.7563, 0.4858], ["O", 0.8491, 0.9962, 0.7638], ["Sc", 0.668, 0.3261, 0.5912], ["Sc", 0.1405, 0.2812, 0.475], ["O", 0.9646, 0.7305, 0.6565], ["Sc", 0.9689, 0.4455, 0.4643], ["O", 0.1529, 0.6718, 0.73], ["O", 0.3861, 0.5512, 0.6113], ["O", 0.6589, 0.0403, 0.7051], ["Sc", 0.7662, 0.573, 0.6901], ["O", 0.8701, 0.0402, 0.345], ["O", 0.6606, 0.5096, 0.7726], ["Sc", 0.4417, 0.3047, 0.4589], ["O", 0.3475, 0.0211, 0.8802], ["Sc", 0.008, 0.6282, 0.5932], ["O", 0.678, 0.9993, 0.5268], ["Sc", 0.986, 0.2483, 0.3674], ["Sc", 0.7208, 0.2576, 0.7163], ["Sc", 0.424, 0.0537, 0.3663], ["O", 0.5914, 0.937, 0.8093], ["Sc", 0.0109, 0.2439, 0.7689], ["Sc", 0.5164, 0.6522, 0.4852], ["Sc", 0.8826, 0.9295, 0.4125], ["O", 0.431, 0.6642, 0.4096], ["O", 0.3857, 0.6489, 0.7344], ["O", 0.1363, 0.3477, 0.3117], ["Si", 0.7166, 0.0289, 0.767], ["O", 0.8631, 0.7627, 0.747], ["O", 0.8517, 0.535, 0.4343], ["O", 0.03, 0.6873, 0.3173], ["O", 0.856, 0.3142, 0.3972], ["O", 0.376, 0.7309, 0.509], ["O", 0.6897, 0.4856, 0.3278], ["O", 0.3193, 0.197, 0.6345], ["O", 0.6413, 0.7109, 0.8212], ["O", 0.8745, 0.4696, 0.7252], ["O", 0.3936, 0.2177, 0.3798], ["O", 0.076, 0.0084, 0.7136], ["O", 0.4063, 0.467, 0.3414], ["O", 0.5299, 0.0929, 0.5791], ["Sc", 0.2292, 0.5275, 0.55], ["Sc", 0.6139, 0.6161, 0.362], ["Sc", 0.2948, 0.6793, 0.6645], ["O", 0.118, 0.5228, 0.6241], ["O", 0.1037, 0.9663, 0.5919], ["Sc", 0.362, 0.3476, 0.5761], ["Si", 0.5491, 0.6786, 0.6224], ["O", 0.6061, 0.3326, 0.6757], ["O", 0.5916, 0.527, 0.4461], ["O", 0.043, 0.3664, 0.5256], ["Sc", 0.4133, 0.2051, 0.7091], ["Sc", 0.8721, 0.8, 0.5916], ["H", 0.7808, 0.5476, 0.3108], ["H", 0.6124, 0.202, 0.2863], ["H", 0.7811, 0.9729, 0.3267], ["H", 0.0775, 0.7642, 0.2162], ["H", 0.6275, 0.7894, 0.8309], ["H", 0.9629, 0.928, 0.8787], ["H", 0.3479, 0.1106, 0.8806], ["H", 0.7884, 0.4711, 0.9034]]}, "definitions": "The barrier for holes is the channel's valence edge less the insulator's, and that for electrons is the insulator's conduction edge less the channel's. By our own rule, the glass's valence edge passes over one filled level for every 20 anions, which in oxides usually puts it 0.2 to 0.7 eV under the highest, and with nitrogen can put it further. Its conduction edge passes over up to as many empty levels that are spread over fewer than ten atoms.", "run_times": ["r²SCAN and HSE06 on the channel in our DFT code, 2 runs (3 to 12 atoms): 22 to 28 s each on 16 vCPUs (AMD EPYC, Intel Xeon).", "melt, quench and vibrations of the glass with PET-MAD, 6 runs (104 atoms): 2,207 to 3,698 s each on 4 vCPUs (AMD EPYC).", "r²SCAN relaxation of the glass in our DFT code, 6 runs (104 atoms): 106 to 353 s each on 16 vCPUs (AMD EPYC, Intel Xeon).", "levels of the glass in our DFT code, once with HSE06 and twice with dielectric-dependent PBE0, 6 runs (104 atoms): 241 to 476 s each on 16 vCPUs (AMD EPYC, Intel Xeon).", "melt and quench of the film with PET-MAD, 16 runs (129 atoms): 1,829 to 2,538 s each on 4 vCPUs (AMD EPYC).", "relaxation of the sheet on the film with PET-MAD and D3, 16 runs (165 atoms): 393 to 1,036 s each on 4 vCPUs (AMD EPYC).", "r²SCAN+rVV10 relaxation of the stack in our DFT code, 16 runs (165 atoms): 64 to 180 s each on 16 vCPUs (AMD EPYC, Intel Xeon)."]}